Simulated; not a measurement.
{"formula": "Ba3Mg2PuO9", "space_group": "P-3m1", "property": "magnetic ground state among collinear orders", "method": {"name": "r²SCAN", "program": "dft", "known_error": "On compounds of Ce, Yb and the actinides in our tests, it told rightly whether a magnet has a net moment or is an antiferromagnet in 29 of 41, and gave moments to 30 of 43 that have no magnetic order."}, "notes": ["The moments are spins alone, and a site's is that within a sphere whose radius is about 0.4 of its atom's shortest bond.", "A label such as O1 counts that element's sites, in the structure's order.", "The values with spin–orbit coupling rest on a further run, with no atom moved and the spins started along c. All the others leave it out. A small change in an actinide's spin doesn't show that the coupling matters little.", "A partly filled 5f shell has several states in r²SCAN, and a calculation can end in one that is up to 0.1 eV per atom above the lowest, with another gap and another ranking of the magnetic orders.", "The moments on plutonium are the spins alone, without the orbital moment, which opposes the spin and is usually as large or larger. The real moments on plutonium, and their order, may be quite different, or they may vanish.", "r²SCAN can give a metal moments that are too large, or that the real one lacks, and can choose the wrong order."], "caution": "Some of these results are doubtful; see the notes after them.", "values": {"magnetic_order": "ferrimagnetic", "kind_of_order_is_decided_in_this_method": true, "net_moment_μB_per_formula_unit": 1.0, "magnetisation_T": 0.055, "site_moments_μB": {"Pu": [1.14, -1.17], "O1": [0.34, 0.28], "O2": [0.07, -0.07]}, "spin_polarisation_at_fermi_level_percent": -100, "whole_band_gap_of_the_insulating_spin_eV": 1.59, "with_spin_orbit": {"sizes_of_spin_moments_μB": {"Pu": 1.07, "O": {"from": 0.05, "to": 0.34}}, "net_spin_moment_μB_per_formula_unit": 1.0}, "without_it_on_the_same_k_points": {"sizes_of_spin_moments_μB": {"Pu": 1.16, "O": {"from": 0.06, "to": 0.34}}, "net_spin_moment_μB_per_formula_unit": 1.0}, "list_of_orders": [{"order": "parallel spins", "energy_meV_per_magnetic_atom": 0}, {"order": "spins opposed in 1/3 of the Pu–Pu pairs at 5.81 Å and none at 7.30 Å", "energy_meV_per_magnetic_atom": 46}, {"order": "the ground state's order (spins opposed in 2/3 of the Pu–Pu pairs at 5.81 Å and all at 7.30 Å)", "energy_meV_per_magnetic_atom": 85}, {"order": "spins opposed in 2/3 of the Pu–Pu pairs at 5.81 Å and none at 7.30 Å", "energy_meV_per_magnetic_atom": 141}]}, "structure": {"cell": {"a": 5.808, "c": 7.299}, "sites": [["Ba", "1a", 0, 0, 0], ["Ba", "2d", "1/3", "2/3", 0.304], ["Mg", "2d", "1/3", "2/3", 0.8415], ["Pu", "1b", 0, 0, 0.5], ["O", "3e", 0.5, 0, 0], ["O", "6i", 0.162, 0.838, 0.6588]], "relaxed_in": "r²SCAN", "starting_structure": "a calculated one from the Alexandria database"}, "ground_state": {"method": "r²SCAN", "program": "dft", "energy_above_hull_meV_per_atom": 49}, "notes_on_the_results": {"notes": ["By their coarse meshes of k-points, the list's energies can be several meV off.", "The polarisation is averaged over about 0.1 eV, and is negative since it favours the minority spin.", "Spins are opposed in 2/3 of the Pu–Pu pairs at 5.81 Å and in all at 7.30 Å.", "This is the lowest state found from eight collinear starts. The list's distances and energies, per Pu, are from rougher runs with fewer k-points, on the structure relaxed from parallel spins. With the two compared states relaxed and with the full k-points, this state lies 4.7 meV per Pu below parallel spins. The list leaves out further states, from +147 up.", "In its magnetic order, a distortion strains the crystal by up to 0.3% and shifts atoms by up to 0.05 Å, which is averaged out in the structure that is given.", "The ground state's Fermi level lies about 0.4 eV below a gap of about 0.7 eV, with 2 holes between them for every 30 atoms. It is a half-metal, with its gap in the majority spin. r²SCAN puts the filled 5f levels of plutonium too high and the empty ones too low, which can close a gap, and then makes its magnetic order and spin polarisation unreliable. Such salts are usually insulators, so the real crystal may well have a gap."]}}